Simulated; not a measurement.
{"reaction": "[WO₂Cl₂(OH)(H₂O)]⁻ + H⁺ + e⁻ ⇌ [WOCl₂(OH)₂(H₂O)]⁻", "what": "Reduction of W(VI) with 2 × chloride, at a net charge of −1, to W(V), with a proton for each electron", "ligand": {"name": "chloride", "as_a_neutral_molecule": "HCl", "SMILES_without_its_movable_protons,_and_with_its_donors_numbered": "[Cl-:1]"}, "about": "An equilibrium in water at 25 °C and infinite dilution, of the sort that decides what wet etches, cleans and polishes dissolve and keep in solution. A complex here has one central atom, and is given in its lowest form found, with whatever number of bound waters that has. Ions and ligands are crossed to fill series, so many of these species would really precipitate, polymerise or react further, or form too slowly to be seen, and none of that is considered.", "series": ["Reduction of M(VI) with 2 × chloride, at a net charge of −1, to M(V), with a proton for each electron", "Reduction of W(VI) with 2 × L, at a net charge of −1, to W(V), with a proton for each electron", "Reduction of W(VI) with n × chloride, at a net charge of −1, to W(V), with a proton for each electron", "Reduction of W(VI) with 2 × chloride, at a net charge of q, to W(V), with a proton for each electron"], "method": {"solvent": "There are two models of the water, both inside a continuum. The fuller one gives each solute 12 explicit outer waters, beyond any that are bound to its centre. The other has no outer waters. The continuum has no hydrogen bonds, and hydrates small or highly charged ions too weakly, so without outer waters a reaction that neutralises charge is often too favourable by many powers of ten.", "structures": "The learned potential OrbMol-v2, with a cheap continuum and corrections from DFT, searched the number of bound waters, the donors, the protons' places, the shape and the conformation. The lowest forms were then relaxed in B3LYP-D4 by PySCF, in C-PCM water with SMD's radii, with def2-SVP on H to F, def2-TZVP on heavier atoms (less the main groups' f functions), and diffuse functions on N, chalcogens and halogens. They were ranked by their free energy in ωB97M-V, the main method, less 8 kJ/mol for each bound water, which is our estimate of its gain from outer waters. The lowest was given outer waters, as were any close second and any likely form with one or two more bound waters, which may last only among outer ones. The lowest of those was then taken, by that method and the potential's vibrations, or by DFT's own where those were in doubt. It's used in every method. The model with no outer waters uses the form from which that cluster was begun, which needn't be its own lowest. Except under its clusters, a species is described below as it is with no outer waters.", "outer_waters": "The learned potential searched about 250 arrangements of the outer waters on that form, and B3LYP-D4 relaxed the whole of the likeliest cluster in which the solute keeps its protons and ligands. Its vibrations are from one-sided differences of DFT's forces, less the potential's estimate of their anharmonic error. A solute X has the chemical potential of X(H₂O)₁₂, less that of (H₂O)₁₂ at a twelfth of the liquid's concentration. One minimum so stands for the liquid's many arrangements. Bound waters may come off as it relaxes, which leaves more than 12 outer ones, and those further ones are subtracted at water's own chemical potential. The solute's conformation isn't searched again among the waters, so it may keep an inner hydrogen bond that they would really open. A free ligand, or an ion with only water's ligands, usually has the mean of two or three independent searches. Any CCSD(T) value with outer waters is ωB97M-V's, plus what CCSD(T) changes in the reaction without them, in which each proton is for this counted as H₃O⁺ less H₂O. There is none if a species has another form among the waters.", "free_energies": "All methods share the terms for nuclear motion: a rigid rotor with B3LYP-D4's unscaled harmonic vibrations, from differences of its forces, with Grimme's free-rotor entropy for modes under about 100 cm⁻¹. Small imaginary wavenumbers, which waters' nearly free turns often give, count as real. The terms include the spin's multiplicity and the symmetry number, which for a complex and its clusters is that of its donors on the nearest ideal polyhedron, halved if it's chiral and its ligand isn't. A linear complex has the whole molecule's, if that is larger. Other forms, conformers and orbital degeneracy aren't counted. Solutes are at 1 mol/L, and water is the pure liquid.", "stand_ins": "So it searched again, with a closed-shell element standing in for the centre, for the forms and outer waters of [WO₂Cl₂(OH)(H₂O)]⁻, and for the forms and outer waters of [WOCl₂(OH)₂(H₂O)]⁻. DFT relaxed both results with the real element, and the second was taken if it was clearly lower or a new form.", "energies": "Final energies are single points by PySCF, in the def2-TZVPD basis with density fitting, in SMD's continuum of water at 25 °C, with SMD18's radii for Br and I and at least 2 Å for each metal. Elements past Kr have def2's scalar-relativistic core potentials, and there is no other relativity, no spin–orbit coupling and no counterpoise correction. The second continuum is C-PCM, with 1.2 times the van der Waals radii (1.32 Å for H, and at least 2.4 Å for metals) and no surface tensions. The values in a vacuum are on the same structures. There most ions with two or more negative charges don't bind their last electrons, which only the basis holds in. Open shells are unrestricted. Several fillings of the centre's open shell were tried where its levels lie close.", "water": "With outer waters, a water molecule's chemical potential is the step from (H₂O)₁₂ to (H₂O)₁₃, by the means of about 16 searches of each. Without them, it's that of one molecule in the continuum, at 55.34 mol/L.", "electrons": "The electron is at the standard hydrogen electrode, with H₂ gas at 1 bar calculated in the same method.", "properties": "Charges, spins and Wiberg's bond orders are of ωB97M-V's orbitals in SMD, in intrinsic atomic orbitals that are built on the free atoms' Hartree–Fock orbitals. The frontier levels are that calculation's too, where the lowest empty one is often a diffuse state, and the dipole is about the centre of mass.", "tests": "Of 464 species that were searched again with twice the starts, 13 came out over 14 kJ/mol lower with outer waters, which is 2.5 powers of ten in a constant, and 13 as much higher. The largest fall was 25 kJ/mol. Of 925 searches of outer waters on ions that had several, 1 ended over 25 kJ/mol above their middle one, or the lower of two. Such a stray is left out, but wouldn't be noticed in a complex with a ligand, which nearly always has only one. In 189 reactions with no outer waters, ωB97M-V/def2-QZVPPD was 2.9 kJ/mol from the main method on average (4.2% of their free energies' mean size). In 189 reactions with no outer waters, ωB97M-V by Psi4 was 0.9 kJ/mol from the main method on average (1.3% of their free energies' mean size).", "runs": "The runs below include those on rival forms, whose warnings needn't apply to the forms that are used."}, "results": [{"model": "with 12 outer waters", "equation": "[WO₂Cl₂(OH)(H₂O)]⁻ + H⁺ + e⁻ ⇌ [WOCl₂(OH)₂(H₂O)]⁻", "known_error": "Against 76 potentials that were measured, or follow from measured constants, ωB97M-V's values with 12 outer waters were 0.20 V off on average (34% of their mean size), with a mean error of +0.12. The other methods' average misses were: PBE0-D3(BJ) 0.19, r²SCAN-D4 0.31, CCSD(T) 0.08 (on 12). Between like-charged cases that differ only in the ion or the ligand, the 104 changes were off by 35% of their measured mean size, and 96% of the 83 of 0.2 V or more had the right sign. Within one oxidation state, the 46 changes were off by 14% of their measured mean size, and 100% of the 35 of 0.2 V or more had the right sign. The check of ωB97M-V, whose marks were 0.3 V, 50% and 85%, was passed. For the 6 with this case's charges, the mean error was +0.17, with a standard deviation of 0.39. For the 6 with this ligand, the mean error was +0.02, with a standard deviation of 0.19. Too few have this ion to give an error for those.", "scatter": "Independent searches of one solute's outer waters scatter by about 6 kJ/mol, which here is a standard deviation of about 0.08 in the value.", "standard potential against the hydrogen electrode, in V": {"ωB97M-V": -0.13, "PBE0-D3(BJ)": -0.24, "r²SCAN-D4": -0.45}, "agreement": "The 3 methods agree in sign, and span 0.32, or 246% of ωB97M-V's value. They share the structures and the model of the water, whose errors aren't in that spread."}, {"model": "with no outer waters", "equation": "[WO₂Cl₂(OH)(H₂O)]⁻ + H⁺ + e⁻ ⇌ [WOCl₂(OH)₂(H₂O)]⁻", "known_error": "Against 76 potentials that were measured, or follow from measured constants, ωB97M-V's values with no outer waters were 0.47 V off on average (83% of their mean size), with a mean error of +0.43. The other methods' average misses were: PBE0-D3(BJ) 0.36, r²SCAN-D4 0.27, LC-ωPBE-D3(BJ) 0.44, CCSD(T) 0.29 (on 12). Between like-charged cases that differ only in the ion or the ligand, the 104 changes were off by 29% of their measured mean size, and 99% of the 83 of 0.2 V or more had the right sign. Within one oxidation state, the 46 changes were off by 18% of their measured mean size, and 100% of the 35 of 0.2 V or more had the right sign. The check of ωB97M-V, whose marks were 0.3 V, 50% and 85%, was missed. For the 6 with this case's charges, the mean error was +0.29, with a standard deviation of 0.45. For the 6 with this ligand, the mean error was +0.51, with a standard deviation of 0.38. Too few have this ion to give an error for those.", "standard potential against the hydrogen electrode, in V": {"ωB97M-V": -0.09, "PBE0-D3(BJ)": -0.19, "r²SCAN-D4": -0.46, "LC-ωPBE-D3(BJ)": -0.01}, "agreement": "The 4 methods agree in sign, and span 0.45. They share the structures and the model of the water, whose errors aren't in that spread.", "in_another_continuum": {"ωB97M-V in C-PCM": -0.09}}], "change_per_unit_of_pH_V": -0.059, "free_energy's_parts_kJ_per_mol, with H₂ as the reductant": {"ωB97M-V energy in a vacuum": -9.0, "ωB97M-V SMD solvation": -8.2, "B3LYP-D4 nuclear motion, with spin and symmetry": 25.4, "total with no outer waters": 8.2, "ωB97M-V change to the model with outer waters": 4.8, "total with 12 outer waters": 13.0}, "second_search": {"about": "The species were searched again, with twice the starts and other random numbers, and their outer waters once more. The record's other values are the first search's.", "equation": "[WO₂Cl₂(OH)(H₂O)]⁻ + H⁺ + e⁻ ⇌ [WOCl₂(OH)₂(H₂O)]⁻", "ωB97M-V's standard potential against the hydrogen electrode, in V": {"with 12 outer waters": -0.11, "with no outer waters": -0.11}, "ωB97M-V_free_energy_above_the_first_search's_form_with_no_outer_waters_kJ_per_mol": {"[WO₂Cl₂(OH)(H₂O)]⁻": -1.5, "[WOCl₂(OH)₂(H₂O)]⁻": 0.9}}, "species": [{"species": "[WO₂Cl₂(OH)(H₂O)]⁻", "spin": "singlet", "coordination_number": 6, "shape": "distorted octahedral", "opposite_each_other": ["Cl and O", "Cl and OH", "H₂O and O"], "bonds_to_the_centre": [{"donor": "Cl", "B3LYP-D4_lengths_Å": [2.417, 2.585], "ωB97M-V_bond_orders": [0.62, 0.4]}, {"donor": "O", "B3LYP-D4_lengths_Å": [1.731, 1.736], "ωB97M-V_bond_orders": [1.69, 1.67]}, {"donor": "OH", "B3LYP-D4_lengths_Å": [1.939], "ωB97M-V_bond_orders": [0.77]}, {"donor": "H₂O", "B3LYP-D4_lengths_Å": [2.401], "ωB97M-V_bond_orders": [0.18]}], "ωB97M-V_charges_e": {"W": 1.88, "Cl, on average": -0.59, "OH": -0.43, "O, on average": -0.69, "H₂O": 0.11}, "most_positive_proton": {"on": "O", "ωB97M-V_charge_e": 0.432, "B3LYP-D4_bond_length_Å": 0.972}, "ωB97M-V_levels_eV": {"highest filled": -9.865, "lowest empty": 0.259}, "ωB97M-V_dipole_D": 7.2, "ωB97M-V_SMD_solvation_energy_kJ_per_mol": -260.3, "B3LYP-D4_zero_point_energy_kJ_per_mol": 121.1, "symmetry_number": 0.5, "searched": {"relaxations by the learned potential": 528, "constitutions ranked by DFT": 28, "forms that DFT began to relax": 16}, "other_forms": [{"form": "[WO₂Cl₂(OH)]⁻", "spin": "singlet", "shape": "square pyramidal", "donors": {"Cl": 2, "O": 2, "OH": 1}, "free_energy_above_it_with_no_outer_waters_kJ_per_mol": {"ωB97M-V": 7.9, "PBE0-D3(BJ)": 1.1, "r²SCAN-D4": 6.6, "LC-ωPBE-D3(BJ)": 5.3}}], "B3LYP-D4_harmonic_wavenumbers_cm⁻¹": "100 133 142 149 160 181 187 230 256 274 280 302 321 363 483 592 608 742 891 962 1592 3731 3769 3805", "B3LYP-D4_atoms_Å": "W 0.000 0.000 0.000; Cl -1.105 0.836 2.183; Cl -1.918 1.047 -1.033; O 0.961 -1.104 1.271; O 0.383 -1.002 -1.365; O 1.055 1.364 -0.159; O -1.703 -1.647 0.390; H 0.925 -0.808 2.196; H -1.311 -2.499 0.648; H -2.291 -1.407 1.126", "its_clusters_with_outer_waters": [{"hydrogen_bonds_given_to_the_outer_waters": 3, "hydrogen_bonds_taken_from_them": 5, "ωB97M-V_charge_on_them_e": -0.03, "B3LYP-D4_bonds_to_the_centre_Å": {"Cl": [2.408, 2.723], "O": [1.731, 1.744], "OH": [1.908], "H₂O": [2.284]}, "ωB97M-V_chemical_potential_less_that_with_no_outer_waters_kJ_per_mol": 9.4}], "the_first_cluster's_B3LYP-D4_atoms_Å": "W 0.000 0.000 0.000; Cl -0.500 1.288 2.347; Cl -1.744 1.469 -0.775; O 0.869 -1.190 1.213; O 0.024 -1.008 -1.407; O 1.287 1.133 -0.315; O -1.877 -1.104 0.688; H 0.560 -1.403 2.145; H -1.747 -1.985 1.148; H -2.552 -0.609 1.230; O 3.847 4.556 1.042; H 3.957 5.510 0.915; H 3.002 4.339 0.580; O 1.343 5.052 -2.744; H 2.012 5.752 -2.734; H 1.403 4.638 -1.849; O 1.500 3.888 -0.252; H 0.727 4.121 0.317; H 1.473 2.906 -0.304; O -3.509 0.360 2.232; H -2.723 0.859 2.538; H -3.812 -0.131 3.013; O -0.687 4.315 1.376; H -0.717 3.395 1.719; H -0.470 4.858 2.150; O 2.109 -3.309 0.085; H 2.796 -3.636 0.686; H 1.709 -2.526 0.543; O -1.582 -3.459 1.890; H -2.413 -3.920 2.083; H -1.089 -4.026 1.225; O -1.488 -4.134 -2.291; H -2.032 -4.854 -2.645; H -2.128 -3.411 -2.072; O -3.156 -2.059 -1.619; H -4.036 -2.354 -1.341; H -2.749 -1.678 -0.809; O -0.223 -4.822 0.056; H 0.643 -4.352 0.033; H -0.662 -4.594 -0.800; O 3.127 -2.219 -2.272; H 2.805 -2.630 -1.436; H 3.974 -2.653 -2.448; O -0.032 -1.961 3.568; H -0.666 -2.579 3.132; H -0.579 -1.239 3.915"}, {"species": "[WOCl₂(OH)₂(H₂O)]⁻", "spin": "doublet", "spins_tried": ["doublet"], "ωB97M-V_⟨S²⟩": 0.755, "coordination_number": 6, "shape": "distorted octahedral", "opposite_each_other": ["Cl and OH", "Cl and OH", "H₂O and O"], "bonds_to_the_centre": [{"donor": "Cl", "B3LYP-D4_lengths_Å": [2.447, 2.46], "ωB97M-V_bond_orders": [0.57, 0.55]}, {"donor": "O", "B3LYP-D4_lengths_Å": [1.721], "ωB97M-V_bond_orders": [1.79]}, {"donor": "OH", "B3LYP-D4_lengths_Å": [1.97, 1.972], "ωB97M-V_bond_orders": [0.71, 0.71]}, {"donor": "H₂O", "B3LYP-D4_lengths_Å": [2.428], "ωB97M-V_bond_orders": [0.18]}], "ωB97M-V_charges_e": {"W": 1.71, "Cl, on average": -0.58, "H₂O": 0.11, "OH, on average": -0.49, "O": -0.67}, "ωB97M-V_spin_on_the_centre": 0.96, "most_positive_proton": {"on": "O", "ωB97M-V_charge_e": 0.429, "B3LYP-D4_bond_length_Å": 0.972}, "ωB97M-V_levels_eV": {"highest filled": -7.796, "lowest empty": 0.51}, "ωB97M-V_dipole_D": 6.7, "ωB97M-V_SMD_solvation_energy_kJ_per_mol": -268.4, "B3LYP-D4_zero_point_energy_kJ_per_mol": 146.8, "symmetry_number": 1, "searched": {"relaxations by the learned potential": 264, "constitutions ranked by DFT": 16, "forms that DFT began to relax": 15}, "other_forms": [{"form": "[WOCl₂(OH)₂]⁻", "spin": "doublet", "shape": "trigonal bipyramidal", "donors": {"Cl": 2, "OH": 2, "O": 1}, "free_energy_above_it_with_no_outer_waters_kJ_per_mol": {"ωB97M-V": 3.3, "PBE0-D3(BJ)": -2.8, "r²SCAN-D4": 3.1, "LC-ωPBE-D3(BJ)": 1.6}}], "B3LYP-D4_harmonic_wavenumbers_cm⁻¹": "45 110 124 135 151 162 186 226 243 254 264 271 290 337 374 472 545 576 588 791 798 950 1573 3746 3757 3760 3823", "B3LYP-D4_atoms_Å": "W 0.000 0.000 0.000; Cl -0.520 -1.904 1.469; Cl 1.587 -1.323 -1.311; O -1.454 -1.291 -1.455; O -1.751 0.760 0.487; O -0.113 1.256 -1.517; O 1.119 0.766 1.059; H -2.215 0.282 1.193; H -2.377 -1.304 -1.152; H 0.520 1.088 -2.232; H -1.213 -2.222 -1.588", "its_clusters_with_outer_waters": [{"hydrogen_bonds_given_to_the_outer_waters": 4, "hydrogen_bonds_taken_from_them": 5, "ωB97M-V_charge_on_them_e": -0.02, "B3LYP-D4_bonds_to_the_centre_Å": {"Cl": [2.479, 2.482], "O": [1.723], "OH": [1.963, 1.97], "H₂O": [2.346]}, "ωB97M-V_chemical_potential_less_that_with_no_outer_waters_kJ_per_mol": 14.2}], "the_first_cluster's_B3LYP-D4_atoms_Å": "W 0.000 0.000 0.000; Cl 0.189 -1.881 1.608; Cl 1.701 -1.022 -1.486; O -1.268 -1.625 -1.121; O -1.705 0.486 0.858; O -0.630 1.128 -1.478; O 1.134 1.015 0.808; H -1.965 0.074 1.715; H -2.249 -1.588 -0.973; H -0.310 0.989 -2.400; H -1.025 -2.577 -0.959; O -3.912 -1.806 -0.524; H -3.660 -2.236 0.335; H -4.373 -2.487 -1.036; O -2.785 1.963 -4.607; H -2.938 2.154 -3.644; H -3.427 1.273 -4.833; O -5.186 1.012 2.502; H -4.940 1.001 1.542; H -6.019 0.521 2.556; O -0.704 -4.259 -0.884; H 0.189 -4.400 -0.533; H -0.664 -4.523 -1.840; O -4.192 0.912 -0.051; H -3.250 0.848 0.266; H -4.355 -0.011 -0.341; O -2.902 2.518 -1.954; H -2.048 2.064 -1.728; H -3.553 2.028 -1.407; O -2.892 -2.933 1.740; H -2.879 -3.889 1.488; H -1.958 -2.656 1.651; O -0.440 -1.938 -3.783; H 0.498 -1.897 -3.525; H -0.892 -1.763 -2.925; O -2.929 -0.461 3.211; H -3.111 -1.374 2.922; H -3.767 0.028 3.037; O -0.653 -4.700 -3.565; H -1.495 -5.023 -3.921; H -0.631 -3.738 -3.784; O -0.240 0.876 -4.239; H -0.357 -0.096 -4.258; H -1.134 1.240 -4.440; O -2.582 -5.472 0.734; H -3.330 -5.767 0.192; H -1.919 -5.125 0.090"}], "run_times": ["a search by a learned potential (OrbMol-v2, with a cheap continuum), with single points by B3LYP-D4 in C-PCM water in PySCF, 2 runs (3 to 13 atoms): 18 to 148 s each on 8 vCPUs (AMD EPYC).", "relaxation of the likeliest forms by B3LYP-D4 in C-PCM water, in PySCF, 9 runs (10 to 14 atoms): 163 to 816 s each on 8 vCPUs (AMD EPYC).", "a search by a learned potential (OrbMol-v2, with a cheap continuum), with single points and forces by B3LYP-D4 in C-PCM water in PySCF, 2 runs (13 to 14 atoms): 205 to 310 s each on 8 vCPUs (AMD EPYC).", "a search by a learned potential (OrbMol-v2, with a cheap continuum and a closed-shell stand-in for the centre), with single points by B3LYP-D4 in C-PCM water in PySCF (13 atoms): 129 s on 8 vCPUs (AMD EPYC).", "a search by a learned potential (OrbMol-v2, with a cheap continuum and a closed-shell stand-in for the centre), with single points and forces by B3LYP-D4 in C-PCM water in PySCF, 2 runs (13 to 14 atoms): 155 to 312 s each on 8 vCPUs (Intel Xeon).", "relaxation of the likeliest forms by B3LYP-D4 in C-PCM water, in PySCF (3 atoms): 17 s on 4 vCPUs (AMD EPYC).", "vibrations by B3LYP-D4 in C-PCM water, in PySCF, 8 runs (2 to 10 atoms): 5 to 419 s each on 4 vCPUs (AMD EPYC).", "def2-TZVPD single points in PySCF, in four functionals in SMD water, and in ωB97M-V also in C-PCM and a vacuum, 22 runs (2 to 11 atoms): 5 to 518 s each on 4 vCPUs (AMD EPYC, Intel Xeon).", "a search for forms with more bound waters by a learned potential (OrbMol-v2, with a cheap continuum), with single points by B3LYP-D4 in C-PCM water in PySCF, 2 runs (13 atoms): 36 to 42 s each on 8 vCPUs (AMD EPYC, Intel Xeon).", "a search of outer waters by a learned potential (OrbMol-v2, with a cheap continuum), 4 runs (46 to 47 atoms): 528 to 878 s each on 32 vCPUs (AMD EPYC, Intel Xeon).", "relaxation with outer waters by B3LYP-D4 in C-PCM water, in PySCF, 8 runs (46 to 47 atoms): 743 to 2,865 s each on 16 vCPUs (AMD EPYC, Intel Xeon).", "a search of outer waters by a learned potential (OrbMol-v2, with a cheap continuum), with a closed-shell stand-in for the centre, 4 runs (46 to 47 atoms): 874 to 1,339 s each on 32 vCPUs (AMD EPYC).", "vibrations with outer waters by B3LYP-D4 in C-PCM water, in PySCF, 10 runs (46 to 47 atoms): 1,185 to 1,713 s each on 32 vCPUs (AMD EPYC, Intel Xeon).", "def2-TZVPD single points in PySCF, in three functionals in SMD water, 4 runs (46 to 47 atoms): 905 to 1,541 s each on 16 vCPUs (AMD EPYC, Intel Xeon).", "vibrations by B3LYP-D4 in C-PCM water, in PySCF, 2 runs (11 atoms): 134 to 184 s each on 16 vCPUs (AMD EPYC, Intel Xeon).", "a search by a learned potential (OrbMol-v2, with a cheap continuum), with single points and forces by B3LYP-D4 in C-PCM water in PySCF, 2 runs (11 to 13 atoms): 178 to 185 s each on 16 vCPUs (AMD EPYC, Intel Xeon).", "a search by a learned potential (OrbMol-v2, with a cheap continuum and a closed-shell stand-in for the centre), with single points and forces by B3LYP-D4 in C-PCM water in PySCF, 2 runs (13 to 14 atoms): 125 to 185 s each on 16 vCPUs (AMD EPYC).", "relaxation by B3LYP-D4 in C-PCM water, in PySCF (2 atoms): 17 s on 4 vCPUs (AMD EPYC)."]}